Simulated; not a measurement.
{"formula": "CuMgInTe3", "space_group": "Cm", "property": "point defect", "of": {"defect": "Mg vacancy"}, "method": {"name": "HSE06 supercell at one k-point, with the atoms held where r²SCAN+rVV10 left them after a search in PBEsol, and corrected for its size", "program": "VASP 6.6.1, with our DFT code for the band gap and the permittivities, and pydefect 0.10.1 for the correction"}, "notes": ["Charges from +2 to −2 were calculated, in a supercell of 48 atoms whose images lie 10.9 Å apart. There, at one mean-value k-point, away from Γ, VASP relaxed 27 defect structures with PBEsol, and then, with r²SCAN+rVV10, the best at each charge that the defect held. A relaxation stops, often at its first step in the second functional, once it is predicted to gain under 4 meV more in the first or 8 meV in the second, and that gain is counted. One that runs out of steps may have up to 50 meV left. The size correction (after Kumagai and Oba) uses a static permittivity of 10.5 to 11.0 by axis.", "At a charge of 0 or above, the vacancy's holes can bond the anions around it in many ways. So further starting structures brought those anions together, or moved one towards the empty site. The most promising new structures, if any, were also relaxed in r²SCAN+rVV10, and count where it finds them clearly lower. A still lower one isn't ruled out.", "Each charge's spin was chosen at a k-point that splits degenerate levels, and in PBEsol unless another came close there, so a higher one may be the true one.", "The remaining notes are on the crystal's structure and ground state.", "r²SCAN+rVV10 puts Cu's and Ag's filled d levels too high, so such a compound's gap is typically 0.6 to 1.1 eV too narrow, and can close.", "With spin–orbit coupling a gap in r²SCAN+rVV10 is usually too narrow, so it needn't be nearer the real one than the gap without."], "caution": "Some of these results are doubtful; see the notes after them.", "values": {"host_band_gap_eV": 1.42, "stable_charges": [0, -1, -2], "transition_levels": [{"charges": "0/-1", "above_valence_band_eV": null, "below_conduction_band_eV": null}, {"charges": "-1/-2", "above_valence_band_eV": 0.38, "below_conduction_band_eV": 1.03}]}, "structure": {"cell": {"a": 14.748, "b": 4.443, "c": 6.277, "beta": 115.18}, "sites": [["Cu", "2a", 0, 0, 0], ["Mg", "2a", 0.3384, 0, 0.3245], ["In", "2a", 0.6631, 0, 0.6373], ["Te", "2a", 0.1572, 0, 0.9131], ["Te", "2a", 0.4985, 0, 0.2042], ["Te", "2a", 0.8448, 0, 0.5957]], "relaxed_in": "r²SCAN+rVV10", "starting_structure": "a calculated one, made by putting other elements into a structure from the Materials Project or the Crystallography Open Database and relaxing it with the learned potential PET-OMat"}, "ground_state": {"method": "r²SCAN+rVV10", "program": "our DFT code", "energy_above_hull_meV_per_atom": 27, "magnetic_order": "none"}, "notes_on_the_results": {"notes": ["VASP then ran HSE06 on three of the defect's structures and on the perfect cell, with the atoms held. Those are the states that were stable in r²SCAN or might become so, and the hybrid hasn't tested any other charge. The valence-band top is the perfect cell's highest level, moved by r²SCAN's step from its k-point to the true top, and the gap of 1.4 eV is HSE06's by our DFT code. These values leave out spin–orbit coupling, which narrows the ground state's gap by 0.12 eV.", "A carrier that is widely spread in r²SCAN isn't shown to be localised in the hybrid. In so small a cell its exchange with itself and the size correction then make its level too deep, so that isn't settled. In our tests such acceptors came out 0.15 to 0.35 eV deeper than measured.", "As the Fermi level rises through the gap, the defect's charge goes from 0 to −1, then −2. (0/−1) isn't settled, and came out 0.05 eV above the valence-band top and 1.37 eV below the conduction-band bottom. (−1/−2) lies 0.38 eV above the valence-band top and 1.03 eV below the conduction-band bottom. No positive state was found to be stable in the gap.", "Counting from the valence-band top, the study from r²SCAN+rVV10's energies, in the same gap, has (0/−1) not settled; (−1/−2) at 0.58 eV. Not all of that study's levels are settled.", "At a charge of −2, its 4 nearest Te (at first 2.77 to 2.82 Å away) move about 0.25 Å inwards. At a charge of −1, with one unpaired electron and 33% of the atoms' spin on one Te, its 4 nearest Te (at first 2.77 to 2.82 Å away) move about 0.25 Å inwards. At a charge of 0, with two unpaired electrons and 41% of the atoms' spin on three Te, its 4 nearest Te (at first 2.77 to 2.82 Å away) move about 0.25 Å inwards."], "on_the_method": {"known_error": "This sort of defect wasn't checked systematically, but donors' levels deeper than 0.1 eV were 0.3 eV from measured ones on average, and anion vacancies' 0.5 eV."}}, "run_times": {"this_property": ["Our DFT code, r²SCAN single point, 2 runs (6 atoms): 12 s (48 k-points) and 22 s (192 k-points) on 4 vCPUs (AMD EPYC).", "Our DFT code, r²SCAN single point with band energies, 2 runs (6 atoms, 135 k-points): 18 s (bands at 22 k-points) and 35 s (bands at 164 k-points) on 4 vCPUs (AMD EPYC).", "Our DFT code, HSE06 single point with band energies (6 atoms, 72 k-points, bands at 3 k-points): 80 s on 16 vCPUs (AMD EPYC).", "Our DFT code, r²SCAN single point with band energies (6 atoms, 135 k-points, bands at 4 k-points): 12 s on 4 vCPUs (Intel Xeon 6975P-C).", "Our DFT code, r²SCAN DFPT Γ-point phonons, permittivity and Born charges with their ground state (6 atoms, 135 k-points, further k-points of its own for the field's response): 4.6 min on 4 vCPUs (Intel Xeon 6975P-C).", "pydefect, finite-size charge corrections, 29 runs: 1 to 4 s each on 4 vCPUs, summing to 64 s.", "Its runs, timed or not, include those on the perfect crystal, and the semilocal search for the defect's structures."]}}